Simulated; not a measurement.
{"formula": "LiNiBr4", "space_group": "P2_1/c", "property": "magnetic ground state among collinear orders", "method": {"name": "r²SCAN+U+rVV10 (U = 2.4 eV on Ni)", "program": "dft", "known_error": "On oxides and halides with a U in our tests, it told rightly whether a magnet has a net moment or is an antiferromagnet in 158 of 184, missed measured ordered moments by 0.3 μB on average, and gave an order to 10 of 11 that really have none. Its competing phases and elements may have used any of our builds. Put on one zero, their energies agreed within 0.13 meV per atom in nine of ten, but about one magnetic run in fifty ended in another state."}, "notes": ["The moments are spins alone, and a site's is that within a sphere whose radius is about 0.4 of its atom's shortest bond.", "A label such as Br1 counts that element's sites, in the structure's order."], "caution": "Some of these results are doubtful; see the notes after them.", "structure": {"cell": {"a": 6.439, "b": 3.716, "c": 12.129, "beta": 104.14}, "sites": [["Li", "2a", 0, 0, 0], ["Ni", "2d", 0.5, 0, 0.5], ["Br", "4e", 0.1416, 0.0048, 0.3783], ["Br", "4e", 0.3947, 0.0405, 0.1199]], "relaxed_in": "r²SCAN+U+rVV10 (U = 2.4 eV on Ni)", "starting_structure": "a calculated one from the Alexandria database"}, "values": {"magnetic_order": "antiferromagnetic", "kind_of_order_is_decided_in_this_method": false, "net_moment_μB_per_formula_unit": 0.0, "site_moments_μB": {"Ni": [1.32, -1.32], "Br1": [0.07, -0.07], "Br2": [0.09, -0.09]}, "list_of_orders": [{"order": "parallel spins", "energy_meV_per_magnetic_atom": 0}, {"order": "the ground state's order (spins opposed in all of the Ni–Ni pairs at 3.71 Å, half at 6.32 Å and all at 6.46 Å)", "energy_meV_per_magnetic_atom": 0.6}, {"order": "spins opposed in half of the Ni–Ni pairs at 3.71 Å, 1/4 at 6.32 Å and none at 6.46 Å", "energy_meV_per_magnetic_atom": 6.2}, {"order": "spins opposed in all of the Ni–Ni pairs at 3.71 Å, half at 6.32 Å and none at 6.46 Å", "energy_meV_per_magnetic_atom": 6.5}]}, "ground_state": {"method": "r²SCAN+U+rVV10", "program": "dft", "energy_above_hull_meV_per_atom": 121}, "notes_on_the_results": {"notes": ["By their coarse meshes of k-points, the list's energies can be several meV off.", "The magnetic order is undecided, since the lowest states are too close to rank with confidence. One of them has a net moment of 1.0 μB per formula unit, and the values are for another. Spins are opposed in all of the Ni–Ni pairs at 3.72 Å. The spins form (110) layers 1.6 Å apart, two up and two down.", "This is the lowest state found from 17 collinear starts. The list's distances and energies, per Ni, are from rougher runs with fewer k-points, on the structure relaxed from parallel spins. With the two compared states relaxed and with the full k-points, this state lies 0.9 meV per Ni below parallel spins. The list leaves out further states, from +6.8 up.", "In its magnetic order, a distortion shifts atoms by up to 0.03 Å, which is averaged out in the structure that is given.", "The electrons with a U may settle in several states, and this is the lowest that a search found in this cell.", "The crystal comes out as a metal with its U, which suits insulators: a U favours moments, and an order of charges or orbitals that would open a gap can be missed."]}}